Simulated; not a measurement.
{"formula": "Bi2Sn2Te5", "space_group": "P-3m1", "property": "Bader charges", "method": {"name": "r²SCAN+rVV10, with Bader's analysis of the density", "program": "our DFT code", "known_error": "In our tests on over 100 crystals, our DFT code's and VASP's mean charges of an element differed by 0.01 e in the median, and by about 0.3 e at most, in perchlorates, where our DFT code's match a calculation with all the electrons."}, "notes": ["Sites are numbered by element in the order of the structure's list, and are given only where an element's atoms differ by 0.05 e or more.", "A Bader charge is not an oxidation state: in a salt it's usually smaller, and in an alloy it also counts how the atoms share the space.", "Our own script averages the atoms' charges, and gives any maximum of the density on a bond between two like atoms of a non-metal or metalloid to those atoms.", "Electrons between the atoms, as in an electride, count as an atom's unless the density has a maximum there.", "The values leave out spin–orbit coupling."], "caution": "The crystal's structure or ground state is in some doubt; see the notes after the results.", "structure": {"cell": {"a": 4.399, "c": 18.204}, "sites": [["Bi", "2d", "1/3", "2/3", 0.1115], ["Sn", "2c", 0, 0, 0.334], ["Te", "1a", 0, 0, 0], ["Te", "2d", "1/3", "2/3", 0.4183], ["Te", "2d", "1/3", "2/3", 0.7936]], "relaxed_in": "r²SCAN+rVV10", "starting_structure": "a calculated one from the Alexandria database"}, "values": {"mean_charges_e": {"Bi": 0.71, "Sn": 0.61, "Te": -0.53}, "charges_of_unlike_sites_e": {"Te1": -0.64, "Te2": -0.51, "Te3": -0.48}, "mean_basin_volumes_Å3": {"Bi": 27.7, "Sn": 27.2, "Te": 39.0}}, "ground_state": {"method": "r²SCAN+rVV10", "program": "our DFT code", "energy_above_hull_meV_per_atom": 27, "magnetic_order": "none"}, "notes_on_the_results": {"notes": ["The remaining notes are on the crystal's structure and ground state.", "Another structure of this formula, one from OQMD in space group P-3m1 too but with its atoms arranged differently, lies 24 meV per atom below the crystal.", "The ground state's bands, in r²SCAN+rVV10, touch or overlap only slightly, and that functional can close a real gap."]}, "run_times": {"this_property": ["Our DFT code, r²SCAN+rVV10 single point with Bader charges (9 atoms, 162 k-points): 27 s on 4 vCPUs (AMD EPYC)."]}}